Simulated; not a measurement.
{"formula": "Cs3OsH7", "space_group": "Fmm2", "property": "relaxed structure and formation energy", "method": {"name": "r²SCAN", "program": "dft", "known_error": "On compounds other than oxides and halides in our tests, it missed measured formation enthalpies by 0.06 eV per atom and volumes by 1.6% on average. Its competing phases and elements may have used any of our builds. Put on one zero, their energies agreed within 0.13 meV per atom in nine of ten, but about one magnetic run in fifty ended in another state."}, "notes": ["A learned potential took the relaxation's first steps, and DFT finished it. No distortion of lower symmetry was looked for, except any that an order of spins or orbitals brings, so the crystal may be unstable against one.", "The values with spin–orbit coupling rest on a further run, with no atom moved. All the others leave it out.", "The hull is built from a list of measured and predicted phases of these elements, in the same method. Most of those were relaxed by a learned potential and then loosely by DFT, which in a few left the potential's cell as it was.", "In our tests the cohesive energies of 22 transition metals missed by 0.4 eV per atom on average, and a compound carries its elements' errors in proportion.", "The formation energy leaves out zero-point energy, which matters with so much hydrogen.", "A label such as Cs1 counts that element's sites, in the structure's order.", "The formation energy is relative to bcc Cs, hcp Os and H₂ molecules.", "Our list of phases has no other structure of this formula, so none was compared.", "The gap in r²SCAN is typically 20 to 30% too narrow, by our tests.", "With spin–orbit coupling a gap in r²SCAN is usually too narrow, so it needn't be nearer the real one than the gap without."], "values": {"formation_energy_eV_per_atom": -0.327, "energy_above_hull_meV_per_atom": 0, "cohesive_energy_eV_per_atom": 2.74, "band_gap_eV": 2.52, "gap_is_direct": true, "least_direct_gap_eV": 2.52, "density_g_per_cm3": 5.06, "volume_Å3_per_atom": 17.77, "magnetic_order": "none", "formation_energy_with_spin_orbit_eV_per_atom": -0.325, "band_gap_with_spin_orbit_eV": 2.4, "least_direct_gap_with_spin_orbit_eV": 2.4, "dimensions_of_bonding": 3, "is_polar": true, "nearest_neighbours_Å": {"Os–H": 1.66, "Cs–H": 2.88}, "neighbours": {"Cs1": "7 H at 2.88 to 3.16 Å", "Cs2": "10 H at 2.88 to 3.38 Å", "Os": "7 H at 1.66 to 1.73 Å [OsH₇ pentagonal bipyramid]", "H1": "1 Os at 1.69 Å and 5 Cs (1 at 2.88 and 4 at 3.38 Å)", "H2": "1 Os at 1.73 Å and 5 Cs (1 at 3.16, 2 at 3.21 and 2 at 3.27 Å)", "H3 and H4": "1 Os at 1.66 to 1.68 Å and 3 Cs at 2.88 to 3.09 Å"}, "shortest_distances_of_other_pairs_Å": {"Cs–Cs": 3.94, "Cs–Os": 3.97}, "lowest_mixture_of_other_formulas": [{"formula": "Cs4OsH6", "space_group": "R-3c", "share_of_atoms": 0.75, "formation_energy_eV_per_atom": -0.2, "structure_is_by_analogy": true}, {"formula": "H2", "share_of_atoms": 0.227}, {"formula": "Os", "share_of_atoms": 0.023}], "energy_above_that_mixture_meV_per_atom": -177}, "structure": {"cell": {"a": 9.026, "b": 9.778, "c": 8.857}, "sites": [["Cs", "4a", 0, 0, 0], ["Cs", "8b", 0.25, 0.25, 0.2393], ["Os", "4a", 0, 0, 0.4844], ["H", "4a", 0, 0, 0.675], ["H", "8c", 0, 0.1774, 0.485], ["H", "8d", 0.106, 0, 0.3307], ["H", "8d", 0.1783, 0, 0.539]], "relaxed_in": "r²SCAN", "before_relaxation": {"source": "a calculated one from the Alexandria database", "space_group": "Fmm2", "cell": {"a": 8.995, "b": 9.734, "c": 8.852}, "sites": [["Cs", "4a", 0, 0, 0], ["Cs", "8b", 0.25, 0.25, 0.2397], ["Os", "4a", 0, 0, 0.4856], ["H", "4a", 0, 0, 0.6775], ["H", "8c", 0, 0.1792, 0.4862], ["H", "8d", 0.107, 0, 0.3305], ["H", "8d", 0.1802, 0, 0.5405]]}}, "notes_on_the_results": {"notes": ["The relaxed crystal is itself among the listed phases, one from Alexandria.", "No moments survive from a start with parallel spins.", "The band gap is direct, at Γ."]}, "run_times": {"relaxation_and_ground_state": ["The learned potential PET-MAD, first guess at the structure, which DFT may not use (11 atoms): 16 s on 4 vCPUs (AMD EPYC).", "r²SCAN single point, 3 runs (11 atoms): from 6 s (32 k-points) to 15 s (4×4×4 k-mesh, spin-polarised) on 4 vCPUs, summing to 35 s.", "r²SCAN relaxation (11 atoms, 4×4×4 k-mesh, 5 steps): 12 s on 4 vCPUs (Intel Xeon).", "r²SCAN single point with band energies, 2 runs (11 atoms, 4×4×4 k-mesh): 8 s (bands at 4 k-points) and 12 s (bands at 87 k-points) on 4 vCPUs.", "r²SCAN+SOC single point with band energies (11 atoms, 32 k-points, bands at 8 k-points): 12 s on 4 vCPUs (AMD EPYC).", "r²SCAN+SOC single point with band energies (11 atoms, 32 k-points, with a search for the band edges over many further k-points): 8 s on 16 vCPUs (AMD EPYC).", "Together these used 8.5 vCPU-minutes."]}}